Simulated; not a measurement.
{"formula": "Fe2VGe", "space_group": "Fm-3m", "property": "plasma frequency and Fermi velocity", "method": {"name": "r²SCAN", "program": "The DFT code and BoltzTraP2 26.3.1", "known_error": "In our tests on 28 metals, its plasma frequencies missed the measured ones by 13% in the median and were mostly too high, most of all in the magnets Fe and FeSn, at 1.7 and 2.6 times the measured."}, "notes": ["BoltzTraP2 interpolated the bands from 205 irreducible k-points. The sums over the Fermi surface are at 300 K, without spin–orbit coupling, averaged over magnetic domains. The plasma frequency is Drude's, unscreened. All electrons are taken to have one mean free path λ, which isn't calculated. Correlations that make electrons heavier are left out.", "These are the figures of the magnetic order that is given, and can change much with that order.", "The remaining notes are on the crystal's structure and ground state.", "r²SCAN puts the magnetic metals Cr, Fe and Co too low in energy beside many of their compounds, so one that has been made can seem unstable, most of all where that element is among its competing phases.", "r²SCAN can give a metal moments that are too large, or that the real one lacks, and can choose the wrong order."], "caution": "The crystal's structure or ground state is in some doubt; see the notes after the results.", "values": {"plasma_frequency_eV": 3.66, "rms_fermi_velocity_1e5_m_per_s": 4.29, "resistivity_times_mean_free_path_1e-16_ohm_m2": 16.8}, "structure": {"cell": {"a": 5.75}, "sites": [["Fe", "8c", 0.25, 0.25, 0.25], ["V", "4a", 0, 0, 0], ["Ge", "4b", 0.5, 0.5, 0.5]], "relaxed_in": "r²SCAN", "starting_structure": "a calculated one from the Open Quantum Materials Database"}, "ground_state": {"method": "r²SCAN", "program": "dft", "energy_above_hull_meV_per_atom": 62, "magnetic_order": "antiferromagnetic"}, "notes_on_the_results": {"notes": ["On their own k-mesh, these sums have 0.33 states per eV and atom at the Fermi level.", "The remaining notes are on the crystal's structure and ground state.", "In its magnetic order, a distortion strains the crystal by up to 2.6%, which is averaged out in the structure that is given."]}, "run_times": {"this_property": ["r²SCAN single point with band energies, 3 runs (8 atoms, 864 k-points, spin-polarised): from 11 s (bands at 205 k-points) to 22 s (bands at 320 k-points) on 16 vCPUs (AMD EPYC), summing to 49 s.", "BoltzTraP2, band interpolation and Boltzmann transport, 2 runs (8 atoms, 10 bands): 6 s (90 irreducible k-points) and 6 s (205 irreducible k-points) on 4 vCPUs (AMD EPYC).", "Together these used 14 vCPU-minutes."]}}